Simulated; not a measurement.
{"formula": "Sr4V2O9", "space_group": "P-3c1", "property": "relaxed structure and formation energy", "method": {"name": "r²SCAN", "program": "dft", "known_error": "On oxides and halides in our tests, it missed measured formation enthalpies by 0.07 eV per atom and volumes by 1% on average. Its competing phases and elements may have used any of our builds. Put on one zero, their energies agreed within 0.13 meV per atom in nine of ten, but about one magnetic run in fifty ended in another state."}, "notes": ["A learned potential took the relaxation's first steps, and DFT finished it. No distortion of lower symmetry was looked for, except any that an order of spins or orbitals brings, so the crystal may be unstable against one.", "The hull is built from a list of measured and predicted phases of these elements, in the same method. Most of those were relaxed by a learned potential and then loosely by DFT, which in a few left the potential's cell as it was.", "In our tests the cohesive energies of 22 transition metals missed by 0.4 eV per atom on average, and a compound carries its elements' errors in proportion.", "A label such as Sr1 counts that element's sites, in the structure's order.", "The formation energy is relative to fcc Sr (ferromagnetic in r²SCAN, unlike the real metal; the moments lower that metal by about 8 meV per Sr atom), bcc V and O₂ molecules.", "Our list of phases has no other structure of this formula, so none was compared.", "In our tests on thirteen oxides of pentavalent V, the gap in r²SCAN was from 13% narrower than the measured one to 30% wider, and more often wider."], "structure": {"cell": {"a": 5.773, "c": 14.731}, "sites": [["Sr", "4d", "1/3", "2/3", 0.035], ["Sr", "4d", "1/3", "2/3", 0.2995], ["V", "4c", 0, 0, 0.1499], ["O", "6f", 0.243, 0, 0.25], ["O", "12g", 0.0472, 0.2957, 0.9062]], "relaxed_in": "r²SCAN", "before_relaxation": {"source": "a guess, made by putting other elements into a known structure and scaling its cell", "space_group": "P-3c1", "cell": {"a": 5.838, "c": 15.107}, "sites": [["Sr", "4d", "1/3", "2/3", 0.0278], ["Sr", "4d", "1/3", "2/3", 0.3011], ["V", "4c", 0, 0, 0.1495], ["O", "6f", 0.2484, 0, 0.25], ["O", "12g", 0.0399, 0.3093, 0.9071]]}}, "values": {"formation_energy_eV_per_atom": -2.873, "energy_above_hull_meV_per_atom": 233, "cohesive_energy_eV_per_atom": 5.68, "band_gap_eV": 2.25, "gap_is_direct": false, "least_direct_gap_eV": 2.27, "density_g_per_cm3": 4.66, "volume_Å3_per_atom": 14.17, "magnetic_order": "none", "dimensions_of_bonding": 3, "is_polar": false, "nearest_neighbours_Å": {"V–O": 1.79, "Sr–O": 2.35}, "neighbours": {"Sr1": "6 O (3 at 2.47 and 3 at 2.72 Å) [SrO₆ octahedron, angles 76 to 108°]", "Sr2": "6 O (3 at 2.35 and 3 at 2.50 Å)", "V": "6 O (3 at 1.79 and 3 at 2.04 Å) [VO₆ octahedron, uneven bonds, angles 73 to 100°]", "O1": "2 V at 2.04 Å (93° apart) and 2 Sr at 2.35 Å", "O2": "1 V at 1.79 Å and 3 Sr (1 at 2.47, 1 at 2.50 and 1 at 2.72 Å)"}, "shortest_distances_of_other_pairs_Å": {"V–V": 2.95, "Sr–V": 3.42, "Sr–Sr": 3.47}, "lowest_mixture_of_other_formulas": [{"formula": "Sr3V2O8", "space_group": "R-3m", "share_of_atoms": 0.867, "formation_energy_eV_per_atom": -3.125, "structure_is_from": "the Materials Project"}, {"formula": "SrO", "space_group": "Fm-3m", "share_of_atoms": 0.133, "formation_energy_eV_per_atom": -2.976, "structure_is_from": "the Materials Project"}], "energy_above_that_mixture_meV_per_atom": 233}, "notes_on_the_results": {"notes": ["Through its 6 O, Sr1 shares a face with 1 Sr, edges with 3 Sr, and corners with 3 Sr (Sr–O–Sr 112°) and 6 V. Through its 6 O, Sr2 shares a face with 1 Sr, edges with 3 V, and corners with 6 Sr (Sr–O–Sr 102 to 112°) and 3 V. Through its 6 O, V shares a face with 1 V, edges with 3 Sr, and corners with 9 Sr.", "No moments survive from a start with parallel spins.", "The band gap is indirect, from Γ to M. The least direct gap lies at M."]}, "run_times": {"relaxation_and_ground_state": ["The learned potential PET-OMat, first guess at the structure, which DFT may not use (30 atoms): 15 s on 4 vCPUs (AMD EPYC).", "r²SCAN single point (30 atoms, 36 k-points, spin-polarised): 22 s on 4 vCPUs (AMD EPYC).", "r²SCAN single point (30 atoms, 144 k-points): 7 s on 16 vCPUs (AMD EPYC).", "r²SCAN relaxation (30 atoms, 36 k-points, 7 steps): 11 s on 16 vCPUs (AMD EPYC).", "r²SCAN single point with band energies, 2 runs (30 atoms, 36 k-points): 8 s (bands at 13 k-points) and 11 s (bands at 33 k-points) on 16 vCPUs (AMD EPYC).", "Together these used 12 vCPU-minutes."]}}